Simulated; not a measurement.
{"formula": "C13H12ClNO3S", "space_group": "P-1", "property": "Bader charges", "method": {"name": "r²SCAN+rVV10, with Bader's analysis of the density", "program": "our DFT code", "known_error": "In our tests on over 100 crystals, our DFT code's and VASP's mean charges of an element differed by 0.01 e in the median, and by about 0.3 e at most, in perchlorates, where our DFT code's match a calculation with all the electrons."}, "notes": ["Sites are numbered by element in the order of the structure's list, and are given only where an element's atoms differ by 0.05 e or more.", "A Bader charge is not an oxidation state: in a salt it's usually smaller, and in an alloy it also counts how the atoms share the space.", "Our own script averages the atoms' charges, and gives any maximum of the density on a bond between two like atoms of a non-metal or metalloid to those atoms.", "The remaining notes are on the crystal's structure and ground state.", "In a crystal of molecules, the gap in r²SCAN+rVV10 was typically 35 to 45% narrower than by G₀W₀ in our tests."], "structure": {"cell": {"a": 7.975, "b": 8.678, "c": 10.484, "alpha": 77, "beta": 75.77, "gamma": 66.89}, "sites": [["C", "2i", 0.0148, 0.1219, 0.3349], ["C", "2i", 0.0807, 0.2757, 0.5151], ["C", "2i", 0.0997, 0.6833, 0.5022], ["C", "2i", 0.1303, 0.7627, 0.5913], ["C", "2i", 0.1946, 0.0837, 0.3524], ["C", "2i", 0.1923, 0.4848, 0.1203], ["C", "2i", 0.227, 0.1592, 0.4431], ["C", "2i", 0.2172, 0.3665, 0.0403], ["C", "2i", 0.241, 0.6247, 0.0626], ["C", "2i", 0.2871, 0.39, 0.9051], ["C", "2i", 0.2788, 0.1313, 0.872], ["C", "2i", 0.3161, 0.6487, 0.9288], ["C", "2i", 0.3383, 0.532, 0.8489], ["H", "2i", 0.0151, 0.9393, 0.7315], ["H", "2i", 0.1081, 0.3326, 0.5861], ["H", "2i", 0.137, 0.466, 0.2255], ["H", "2i", 0.1353, 0.1568, 0.9224], ["H", "2i", 0.2153, 0.5943, 0.4459], ["H", "2i", 0.1776, 0.2578, 0.0846], ["H", "2i", 0.3096, -0.0084, 0.298], ["H", "2i", 0.3665, 0.1261, 0.4586], ["H", "2i", 0.3057, 0.0666, 0.7876], ["H", "2i", 0.3614, 0.7544, 0.8874], ["H", "2i", 0.3719, 0.0528, 0.942], ["H", "2i", 0.448, 0.4413, 0.6694], ["O", "2i", 0.3125, 0.2847, 0.8187], ["O", "2i", 0.3548, 0.8547, 0.6703], ["O", "2i", 0.4803, 0.6837, 0.4846], ["N", "2i", 0.422, 0.544, 0.7135], ["S", "2i", 0.3582, 0.7209, 0.6092], ["Cl", "2i", 0.2152, 0.7742, 0.1596]], "relaxed_in": "r²SCAN+rVV10", "starting_structure": "a measured one from the Crystallography Open Database"}, "values": {"mean_charges_e": {"C": 0.09, "H": 0.11, "O": -1.31, "N": -1.42, "S": 3.16, "Cl": -0.28}, "charges_of_unlike_sites_e": {"C1": -0.02, "C2": -0.02, "C3": -0.02, "C4": -0.22, "C5": -0.03, "C6": 0.03, "C7": -0.02, "C8": -0.01, "C9": 0.04, "C10": 0.55, "C11": 0.44, "C12": 0.04, "C13": 0.39, "H1": 0.09, "H2": 0.07, "H3": 0.08, "H4": 0.04, "H5": 0.09, "H6": 0.07, "H7": 0.07, "H8": 0.1, "H9": 0.09, "H10": 0.11, "H11": 0.02, "H12": 0.5, "O1": -1.16, "O2": -1.39, "O3": -1.39}, "mean_basin_volumes_Å3": {"C": 10.6, "H": 6.5, "O": 16.6, "N": 13.9, "S": 5.6, "Cl": 30.6}}, "ground_state": {"method": "r²SCAN+rVV10", "program": "our DFT code", "energy_above_hull_meV_per_atom": 279, "magnetic_order": "none"}, "notes_on_the_results": {"notes": ["The remaining notes are on the crystal's structure and ground state.", "Its volume ends 6% smaller than in the measured structure from which it began. The calculation leaves out thermal and zero-point expansion."]}, "run_times": {"this_property": ["Our DFT code, r²SCAN+rVV10 single point with Bader charges (62 atoms, 60 k-points): 41 s on 16 vCPUs (AMD EPYC)."]}}